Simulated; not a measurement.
{"pair": "Y–I", "atomic_numbers": [39, 53], "series": ["Short-range repulsion between Y and another atom", "Short-range repulsion between I and another atom"], "about": "The energy of two neutral atoms as they're pushed together, over that of the separate atoms in the same method. It sets how an ion scatters and slows in plasma etching, sputtering and implantation. Each value is that of the lowest electronic state found with the nuclei at rest. A real collision can be too fast to stay in that state, and can eject electrons, and in a solid the neighbours change the last few eV.", "method": "All-electron calculations in PySCF, spin-unrestricted, with scalar relativity (spin-free X2C), Gaussian nuclei, density fitting and no spin–orbit coupling. The basis is Dyall's uncontracted all-electron triple-zeta one, to which we added even-tempered diffuse functions, and d and f functions in its gaps. It has no counterpoise correction. Of the functionals, r²SCAN is the main one, and only ωB97M-V has a term for dispersion.", "search": "At each distance r²SCAN searched the spins and the numbers of filled σ, π, δ and φ orbitals, in the like double-zeta basis, with real orbitals and the symmetry C2v. It moved one electron at a time, tried the neighbouring distances' configurations and orbitals, and tried opposite spins on the two atoms. The other methods ranked up to twelve of its configurations within 2 eV of its lowest, in that basis. Its own lowest few and each of theirs were then run in the triple-zeta basis, where each method gives its lowest. They all start from r²SCAN's orbitals, so they can miss a state that it puts higher or lacks, as where Hartree–Fock would part the two spins further, or slide into another of the same symmetry. No solution's stability was tested, so one may be a saddle point, and too high. For each free atom, up to eight within 2 eV were run in every method. A d-block atom was also run from every high-spin filling of its s and d orbitals, and of their hybrids. Under about 100 eV, Hartree–Fock then made a like search of its own for the pair, and gives the lower of its two results. MP2 and CCSD(T) weren't run on that search's states.", "correlated_methods": "CCSD(T) is unrestricted MP2 in the triple-zeta basis, plus the difference between CCSD(T) and MP2 in the double-zeta one, without its highest empty orbitals. For the pair it's the lowest over the configurations that are lowest in r²SCAN, ωB97M-V or MP2. A run with an amplitude over 0.6 has broken down, and isn't counted, for the pair or for an atom. CCSD(T) also needs the same Hartree–Fock determinant in both bases. So under 100 eV it isn't given where a jump in the difference between their MP2 correlation energies suggests otherwise, as at about 0.2% of points. MP2 and CCSD(T) correlate the outer 28 of the 92 electrons, and are given only at distances where a gap still lies between those and the rest. In MP2 tests of four heavy pairs that freeze shallow shells, that raised the repulsion by up to 4% at 20 to 110 eV, and by up to 16% at a few eV.", "formulas": "ZBL, Kr–C and Molière aren't calculations of this pair. They're the general screened Coulomb formulas that simulators of sputtering and implantation use, with the last two on Firsov's screening length, as in SDTrimSP's manual (Mutzke et al., report IPP 2019-02).", "numerical_checks": "A sample of 89 pairs was searched again, about twice as widely. Atoms with open d shells are the hardest to search, and there is one such atom in 39 of those pairs, and two in 14. Of the sample's 1845 distances, the second search was over 0.05 eV lower at 5 (at worst by 0.08 eV, for Mg–La at 2.2 Å, or 4% of its energy of 2.11 eV), and the first at 4 (at worst by 0.12 eV, for Br–Zr at 2 Å, or 7.1% of its energy of -1.67 eV). At 24 test geometries of 12 pairs, a much finer grid, exact integrals on the same density, and dropping fewer nearly dependent functions each moved r²SCAN's repulsion by at most 0.004 eV, and at most 0.7%.", "lab_check": "This sort of pair hasn't been checked against measurements, which we have only for pairs of noble gases. Pairs of noble gases missed our check against 26 curves of 14 pairs, which were fitted to the scattering of fast beams between 1954 and 1974, and mostly come from one review (Leonas, Sov. Phys. Usp. 15, 266 (1973)). At the middles of those curves, from 0.4 to 78 eV, r²SCAN's closest approach is off by a mean 5.4% (the mark was 5%, the signed mean is +3.7% and the worst 13%), CCSD(T)'s by 5.4% and the ZBL formula's by 9.7%. In its changes between pairs, of a mean 0.61 Å, r²SCAN is off by 21% (the mark was a third), with the right sign in 219 of the 222 over 0.1 Å.", "doubts": ["Some of these results are doubtful; see the notes after them."], "free_atoms_in_r²SCAN": {"Y": {"spin": 1, "highest_filled_level_eV": -3.2}, "I": {"spin": 1, "highest_filled_level_eV": -7.0}}, "energies_eV": [{"distance_Å": 0.35, "r²SCAN": 8158.8, "LDA": 8134.4, "PBE0": 8154.6, "ωB97M-V": 8160.4, "Hartree–Fock": 8179.1, "ZBL": 8217.3, "Kr–C": 7709.8, "Molière": 8628.3}, {"distance_Å": 0.4, "r²SCAN": 5596.4, "LDA": 5575.8, "PBE0": 5592.6, "ωB97M-V": 5597.0, "Hartree–Fock": 5613.9, "MP2": 5605.0, "CCSD(T)": 5607.0, "ZBL": 5683.5, "Kr–C": 5305.6, "Molière": 6206.6}, {"distance_Å": 0.45, "r²SCAN": 3998.3, "LDA": 3980.7, "PBE0": 3995.5, "ωB97M-V": 3999.1, "Hartree–Fock": 4015.0, "MP2": 4006.8, "CCSD(T)": 4008.4, "ZBL": 4041.4, "Kr–C": 3747.7, "Molière": 4562.1}, {"distance_Å": 0.5, "r²SCAN": 2967.1, "LDA": 2953.3, "PBE0": 2965.5, "ωB97M-V": 2969.0, "Hartree–Fock": 2982.1, "MP2": 2976.0, "CCSD(T)": 2977.0, "ZBL": 2939.1, "Kr–C": 2705.3, "Molière": 3407.0}, {"distance_Å": 0.6, "r²SCAN": 1725.1, "LDA": 1713.5, "PBE0": 1723.7, "ωB97M-V": 1726.5, "Hartree–Fock": 1740.0, "MP2": 1729.8, "CCSD(T)": 1732.0, "ZBL": 1638.0, "Kr–C": 1484.7, "Molière": 1965.2}, {"distance_Å": 0.7, "r²SCAN": 1021.6, "LDA": 1012.6, "PBE0": 1020.6, "ωB97M-V": 1022.9, "Hartree–Fock": 1033.9, "MP2": 1025.1, "CCSD(T)": 1027.1, "ZBL": 962.2, "Kr–C": 859.2, "Molière": 1169.3}, {"distance_Å": 0.8, "r²SCAN": 617.2, "LDA": 610.3, "PBE0": 616.4, "ωB97M-V": 618.3, "Hartree–Fock": 626.6, "MP2": 619.3, "CCSD(T)": 621.1, "ZBL": 587.8, "Kr–C": 516.8, "Molière": 711.0}, {"distance_Å": 0.9, "r²SCAN": 392.3, "LDA": 386.9, "PBE0": 391.8, "ωB97M-V": 393.3, "Hartree–Fock": 400.2, "MP2": 393.6, "CCSD(T)": 395.3, "ZBL": 370.2, "Kr–C": 319.8, "Molière": 439.3}, {"distance_Å": 1.0, "r²SCAN": 261.3, "LDA": 256.6, "PBE0": 260.8, "ωB97M-V": 262.1, "Hartree–Fock": 268.3, "MP2": 262.0, "CCSD(T)": 263.6, "ZBL": 239.3, "Kr–C": 202.1, "Molière": 274.9}, {"distance_Å": 1.1, "r²SCAN": 179.2, "LDA": 175.1, "PBE0": 178.8, "ωB97M-V": 179.9, "Hartree–Fock": 185.4, "MP2": 179.6, "CCSD(T)": 181.2, "ZBL": 158.1, "Kr–C": 129.7, "Molière": 173.7}, {"distance_Å": 1.2, "r²SCAN": 124.3, "LDA": 120.9, "PBE0": 124.0, "ωB97M-V": 125.4, "Hartree–Fock": 129.9, "MP2": 124.8, "CCSD(T)": 126.1, "ZBL": 106.6, "Kr–C": 84.31, "Molière": 110.7}, {"distance_Å": 1.3, "r²SCAN": 86.64, "LDA": 83.48, "PBE0": 86.39, "ωB97M-V": 87.45, "Hartree–Fock": 91.19, "MP2": 86.94, "CCSD(T)": 87.92, "ZBL": 73.15, "Kr–C": 55.31, "Molière": 71.05}, {"distance_Å": 1.4, "r²SCAN": 60.51, "LDA": 57.87, "PBE0": 60.38, "ωB97M-V": 61.38, "Hartree–Fock": 65.01, "MP2": 60.81, "CCSD(T)": 61.77, "ZBL": 51.04, "Kr–C": 36.56, "Molière": 45.87}, {"distance_Å": 1.5, "r²SCAN": 42.48, "LDA": 40.23, "PBE0": 42.43, "ωB97M-V": 43.35, "Hartree–Fock": 46.45, "MP2": 42.64, "CCSD(T)": 43.57, "ZBL": 36.15, "Kr–C": 24.32, "Molière": 29.76}, {"distance_Å": 1.6, "r²SCAN": 29.18, "LDA": 26.98, "PBE0": 29.12, "ωB97M-V": 29.71, "Hartree–Fock": 32.93, "MP2": 28.94, "CCSD(T)": 29.82, "ZBL": 25.96, "Kr–C": 16.26, "Molière": 19.4}, {"distance_Å": 1.8, "r²SCAN": 12.33, "LDA": 10.33, "PBE0": 12.0, "ωB97M-V": 12.4, "Hartree–Fock": 15.09, "MP2": 11.74, "CCSD(T)": 12.5, "ZBL": 13.87, "Kr–C": 7.357, "Molière": 8.335}, {"distance_Å": 2.0, "r²SCAN": 3.589, "LDA": 1.997, "PBE0": 3.331, "ωB97M-V": 3.594, "Hartree–Fock": 5.717, "MP2": 3.012, "CCSD(T)": 3.632, "ZBL": 7.705, "Kr–C": 3.374, "Molière": 3.626}, {"distance_Å": 2.2, "r²SCAN": -0.776, "LDA": -2.064, "PBE0": -0.979, "ωB97M-V": -0.83, "Hartree–Fock": 0.817, "MP2": -1.332, "CCSD(T)": -0.855, "ZBL": 4.413, "Kr–C": 1.563, "Molière": 1.593}, {"distance_Å": 2.4, "r²SCAN": -2.808, "LDA": -3.875, "PBE0": -2.976, "ωB97M-V": -2.91, "Hartree–Fock": -1.619, "MP2": -3.349, "CCSD(T)": -2.987, "ZBL": 2.587, "Kr–C": 0.73, "Molière": 0.706}], "closest_approach": {"about": "The turning point of a head-on collision with that energy in the centre-of-mass frame, by interpolating each method's energies.", "values": [{"energy_eV": 1, "distance_Å": {"r²SCAN": 2.1, "LDA": 2.037, "PBE0": 2.09, "ωB97M-V": 2.099, "Hartree–Fock": 2.19, "MP2": 2.075, "CCSD(T)": 2.099, "ZBL": 2.772, "Kr–C": 2.317, "Molière": 2.314}, "formulas'_errors_in_%_of_r²SCAN's_distance": {"ZBL": 32.0, "Kr–C": 10.3, "Molière": 10.2}, "of_the_methods_but_Hartree–Fock": {"spread_in_%_of_r²SCAN's_distance": 3.0, "against_ZBL": "all stop the atoms closer together"}}, {"energy_eV": 3, "distance_Å": {"r²SCAN": 2.02, "LDA": 1.967, "PBE0": 2.011, "ωB97M-V": 2.02, "Hartree–Fock": 2.094, "MP2": 2.0, "CCSD(T)": 2.021, "ZBL": 2.344, "Kr–C": 2.03, "Molière": 2.046}, "formulas'_errors_in_%_of_r²SCAN's_distance": {"ZBL": 16.0, "Kr–C": 0.5, "Molière": 1.3}, "of_the_methods_but_Hartree–Fock": {"spread_in_%_of_r²SCAN's_distance": 2.7, "against_ZBL": "all stop the atoms closer together"}}, {"energy_eV": 10, "distance_Å": {"r²SCAN": 1.842, "LDA": 1.806, "PBE0": 1.835, "ωB97M-V": 1.843, "Hartree–Fock": 1.893, "MP2": 1.83, "CCSD(T)": 1.844, "ZBL": 1.91, "Kr–C": 1.722, "Molière": 1.757}, "formulas'_errors_in_%_of_r²SCAN's_distance": {"ZBL": 3.7, "Kr–C": -6.5, "Molière": -4.6}, "of_the_methods_but_Hartree–Fock": {"spread_in_%_of_r²SCAN's_distance": 2.1, "against_ZBL": "all stop the atoms closer together"}}, {"energy_eV": 30, "distance_Å": {"r²SCAN": 1.593, "LDA": 1.574, "PBE0": 1.592, "ωB97M-V": 1.598, "Hartree–Fock": 1.625, "MP2": 1.591, "CCSD(T)": 1.599, "ZBL": 1.556, "Kr–C": 1.448, "Molière": 1.498}, "formulas'_errors_in_%_of_r²SCAN's_distance": {"ZBL": -2.3, "Kr–C": -9.1, "Molière": -5.9}, "of_the_methods_but_Hartree–Fock": {"spread_in_%_of_r²SCAN's_distance": 1.5, "against_ZBL": "all stop the atoms farther apart"}}, {"energy_eV": 100, "distance_Å": {"r²SCAN": 1.26, "LDA": 1.251, "PBE0": 1.259, "ωB97M-V": 1.263, "Hartree–Fock": 1.274, "MP2": 1.261, "CCSD(T)": 1.264, "ZBL": 1.217, "Kr–C": 1.16, "Molière": 1.223}, "formulas'_errors_in_%_of_r²SCAN's_distance": {"ZBL": -3.5, "Kr–C": -7.9, "Molière": -3.0}, "of_the_methods_but_Hartree–Fock": {"spread_in_%_of_r²SCAN's_distance": 1.0, "against_ZBL": "all stop the atoms farther apart"}}, {"energy_eV": 300, "distance_Å": {"r²SCAN": 0.965, "LDA": 0.961, "PBE0": 0.965, "ωB97M-V": 0.966, "Hartree–Fock": 0.971, "MP2": 0.966, "CCSD(T)": 0.967, "ZBL": 0.948, "Kr–C": 0.914, "Molière": 0.981}, "formulas'_errors_in_%_of_r²SCAN's_distance": {"ZBL": -1.8, "Kr–C": -5.3, "Molière": 1.7}, "of_the_methods_but_Hartree–Fock": {"spread_in_%_of_r²SCAN's_distance": 0.6, "against_ZBL": "all stop the atoms farther apart"}}, {"energy_eV": 1000, "distance_Å": {"r²SCAN": 0.704, "LDA": 0.702, "PBE0": 0.704, "ωB97M-V": 0.704, "Hartree–Fock": 0.707, "MP2": 0.705, "CCSD(T)": 0.705, "ZBL": 0.692, "Kr–C": 0.671, "Molière": 0.731}, "formulas'_errors_in_%_of_r²SCAN's_distance": {"ZBL": -1.7, "Kr–C": -4.6, "Molière": 3.8}, "of_the_methods_but_Hartree–Fock": {"spread_in_%_of_r²SCAN's_distance": 0.4, "against_ZBL": "all stop the atoms farther apart"}}, {"energy_eV": 3000, "distance_Å": {"r²SCAN": 0.4981, "LDA": 0.4973, "PBE0": 0.498, "ωB97M-V": 0.4982, "Hartree–Fock": 0.499, "MP2": 0.4986, "CCSD(T)": 0.4987, "ZBL": 0.4967, "Kr–C": 0.4838, "Molière": 0.522}, "formulas'_errors_in_%_of_r²SCAN's_distance": {"ZBL": -0.3, "Kr–C": -2.9, "Molière": 4.9}, "of_the_methods_but_Hartree–Fock": {"spread_in_%_of_r²SCAN's_distance": 0.3, "against_ZBL": "all stop the atoms farther apart"}}]}, "momentum_transfer_cross_section": {"about": "The classical scattering integral of 1 − cos θ over the impact area, at that energy in the centre-of-mass frame, by our own quadrature. A calculated curve counts only where it's positive, so the pair's attraction is left out. The nuclear stopping is the energy that the moving atom loses to one at rest, integrated over the impact area, and so is that area times half its loss in a head-on collision. It's for the elements' mean masses, and leaves out electronic stopping.", "values": [{"energy_eV": 100, "area_Å²": {"r²SCAN": 5.88, "LDA": 5.79, "PBE0": 5.88, "ωB97M-V": 5.91, "Hartree–Fock": 6.04, "MP2": 5.89, "CCSD(T)": 5.93, "ZBL": 5.38, "Kr–C": 4.84, "Molière": 5.3}, "formulas'_errors_in_%_of_r²SCAN's_area": {"ZBL": -8.4, "Kr–C": -17.7, "Molière": -9.8}, "nuclear_stopping": {"Y on I": {"energy_in_the_laboratory_eV": 170, "eV_Å²": {"r²SCAN": 484.0, "ZBL": 443.0}}, "I on Y": {"energy_in_the_laboratory_eV": 243, "eV_Å²": {"r²SCAN": 691.0, "ZBL": 633.0}}}}, {"energy_eV": 300, "area_Å²": {"r²SCAN": 3.56, "LDA": 3.52, "PBE0": 3.55, "ωB97M-V": 3.57, "Hartree–Fock": 3.61, "MP2": 3.57, "CCSD(T)": 3.58, "ZBL": 3.33, "Kr–C": 3.09, "Molière": 3.51}, "formulas'_errors_in_%_of_r²SCAN's_area": {"ZBL": -6.3, "Kr–C": -13.2, "Molière": -1.3}, "nuclear_stopping": {"Y on I": {"energy_in_the_laboratory_eV": 510, "eV_Å²": {"r²SCAN": 879.0, "ZBL": 824.0}}, "I on Y": {"energy_in_the_laboratory_eV": 728, "eV_Å²": {"r²SCAN": 1260.0, "ZBL": 1180.0}}}}, {"energy_eV": 1000, "area_Å²": {"r²SCAN": 1.9, "LDA": 1.89, "PBE0": 1.9, "ωB97M-V": 1.9, "Hartree–Fock": 1.92, "MP2": 1.9, "CCSD(T)": 1.91, "ZBL": 1.84, "Kr–C": 1.73, "Molière": 2.04}, "formulas'_errors_in_%_of_r²SCAN's_area": {"ZBL": -3.1, "Kr–C": -9.0, "Molière": 7.2}, "nuclear_stopping": {"Y on I": {"energy_in_the_laboratory_eV": 1701, "eV_Å²": {"r²SCAN": 1570.0, "ZBL": 1520.0}}, "I on Y": {"energy_in_the_laboratory_eV": 2427, "eV_Å²": {"r²SCAN": 2240.0, "ZBL": 2170.0}}}}, {"energy_eV": 3000, "area_Å²": {"r²SCAN": 1.01, "LDA": 1.01, "PBE0": 1.01, "ωB97M-V": 1.01, "Hartree–Fock": 1.02, "MP2": 1.01, "CCSD(T)": 1.01, "ZBL": 0.987, "Kr–C": 0.933, "Molière": 1.1}, "formulas'_errors_in_%_of_r²SCAN's_area": {"ZBL": -2.4, "Kr–C": -7.7, "Molière": 9.2}, "nuclear_stopping": {"Y on I": {"energy_in_the_laboratory_eV": 5102, "eV_Å²": {"r²SCAN": 2500.0, "ZBL": 2440.0}}, "I on Y": {"energy_in_the_laboratory_eV": 7282, "eV_Å²": {"r²SCAN": 3570.0, "ZBL": 3480.0}}}}]}, "electronic_states": {"about": "In r²SCAN. The screening is the energy as a share of the bare nuclei's repulsion. The spin is the excess of electrons with one spin over those with the other, or 2S. Where S² is well over S(S + 1), the determinant mixes several spin states, and its spin needn't be the true ground state's. Other methods' spins are given where their lowest configuration's differs. A dipole is positive if the second atom's end is. The next configuration's energy is over the lowest's, and is given only where one that was run lies within 1 eV. It has to differ in its numbers of σ, π, δ or φ electrons, or of doubly filled orbitals.", "values": [{"distance_Å": 0.35, "screening": 0.0959, "electrons": "34 σ, 38 π, 16 δ, 4 φ", "spin": 2, "S²": 2.11, "highest_filled_level_eV": -4.54, "dipole_D": -2.18, "spin_in_other_methods": {"Hartree–Fock": 4}, "next_configuration_eV": 0.59, "starts_tried": 21}, {"distance_Å": 0.4, "screening": 0.0752, "electrons": "36 σ, 36 π, 16 δ, 4 φ", "spin": 0, "S²": 0.0, "highest_filled_level_eV": -3.98, "dipole_D": 1.44, "next_configuration_eV": 0.62, "starts_tried": 17}, {"distance_Å": 0.45, "screening": 0.0604, "electrons": "36 σ, 36 π, 16 δ, 4 φ", "spin": 0, "S²": 0.0, "highest_filled_level_eV": -4.03, "dipole_D": -0.55, "next_configuration_eV": 0.85, "starts_tried": 21}, {"distance_Å": 0.5, "screening": 0.0498, "electrons": "36 σ, 38 π, 15 δ, 3 φ", "spin": 4, "S²": 6.02, "highest_filled_level_eV": -4.54, "dipole_D": -2.94, "spin_in_other_methods": {"LDA": 2}, "next_configuration_eV": 0.69, "starts_tried": 27}, {"distance_Å": 0.6, "screening": 0.0348, "electrons": "36 σ, 40 π, 16 δ", "spin": 0, "S²": 0.0, "highest_filled_level_eV": -4.51, "dipole_D": -3.27, "starts_tried": 19}, {"distance_Å": 0.7, "screening": 0.024, "electrons": "36 σ, 40 π, 16 δ", "spin": 0, "S²": 0.0, "highest_filled_level_eV": -3.85, "dipole_D": -2.73, "starts_tried": 13}, {"distance_Å": 0.8, "screening": 0.0166, "electrons": "36 σ, 40 π, 16 δ", "spin": 0, "S²": 0.0, "highest_filled_level_eV": -3.54, "dipole_D": -2.39, "starts_tried": 15}, {"distance_Å": 0.9, "screening": 0.0119, "electrons": "36 σ, 40 π, 16 δ", "spin": 0, "S²": 0.0, "highest_filled_level_eV": -3.31, "dipole_D": -2.37, "starts_tried": 13}, {"distance_Å": 1.0, "screening": 0.00878, "electrons": "36 σ, 40 π, 16 δ", "spin": 0, "S²": 0.0, "highest_filled_level_eV": -2.95, "dipole_D": -2.27, "starts_tried": 13}, {"distance_Å": 1.1, "screening": 0.00662, "electrons": "36 σ, 40 π, 16 δ", "spin": 0, "S²": 0.0, "highest_filled_level_eV": -2.53, "dipole_D": -1.91, "spin_in_other_methods": {"Hartree–Fock": 2}, "next_configuration_eV": 0.3, "starts_tried": 17}, {"distance_Å": 1.2, "screening": 0.00501, "electrons": "37 σ, 40 π, 15 δ", "spin": 2, "S²": 2.01, "highest_filled_level_eV": -3.29, "dipole_D": 0.55, "spin_in_other_methods": {"Hartree–Fock": 4}, "next_configuration_eV": 0.66, "starts_tried": 20}, {"distance_Å": 1.3, "screening": 0.00378, "electrons": "38 σ, 40 π, 14 δ", "spin": 2, "S²": 2.23, "highest_filled_level_eV": -3.2, "dipole_D": 1.8, "spin_in_other_methods": {"Hartree–Fock": 4}, "next_configuration_eV": 0.12, "starts_tried": 27}, {"distance_Å": 1.4, "screening": 0.00285, "electrons": "38 σ, 40 π, 14 δ", "spin": 2, "S²": 2.52, "highest_filled_level_eV": -3.34, "dipole_D": 1.05, "spin_in_other_methods": {"Hartree–Fock": 4}, "next_configuration_eV": 0.11, "starts_tried": 19}, {"distance_Å": 1.5, "screening": 0.00214, "electrons": "38 σ, 40 π, 14 δ", "spin": 4, "S²": 6.01, "highest_filled_level_eV": -3.03, "dipole_D": -0.44, "spin_in_other_methods": {"LDA": 2, "PBE0": 2, "ωB97M-V": 2, "MP2": 2, "CCSD(T)": 2}, "next_configuration_eV": 0.06, "starts_tried": 21}, {"distance_Å": 1.6, "screening": 0.00157, "electrons": "39 σ, 40 π, 13 δ", "spin": 2, "S²": 2.01, "highest_filled_level_eV": -3.47, "dipole_D": -1.33, "spin_in_other_methods": {"LDA": 0, "PBE0": 0, "ωB97M-V": 0, "Hartree–Fock": 0, "MP2": 0, "CCSD(T)": 0}, "next_configuration_eV": 0.35, "starts_tried": 17}, {"distance_Å": 1.8, "screening": 0.000746, "electrons": "40 σ, 40 π, 12 δ", "spin": 0, "S²": 0.0, "highest_filled_level_eV": -3.58, "dipole_D": -1.94, "next_configuration_eV": 0.19, "starts_tried": 14}, {"distance_Å": 2.0, "screening": 0.000241, "electrons": "40 σ, 40 π, 12 δ", "spin": 0, "S²": 0.0, "highest_filled_level_eV": -3.6, "dipole_D": -1.7, "next_configuration_eV": 0.29, "starts_tried": 14}, {"distance_Å": 2.2, "screening": -5.73e-05, "electrons": "40 σ, 40 π, 12 δ", "spin": 0, "S²": 0.0, "highest_filled_level_eV": -3.72, "dipole_D": -1.44, "next_configuration_eV": 0.24, "starts_tried": 14}, {"distance_Å": 2.4, "screening": -0.000226, "electrons": "40 σ, 40 π, 12 δ", "spin": 0, "S²": 0.0, "highest_filled_level_eV": -3.87, "dipole_D": -1.51, "next_configuration_eV": 0.14, "starts_tried": 14}]}, "convergence_with_the_basis": [{"distance_Å": 0.5, "r²SCAN_eV": {"double_zeta": 2996.0, "triple_zeta": 2967.1, "quadruple_zeta": 2954.3}, "triple_over_quadruple_in_%": 0.4}, {"distance_Å": 1.0, "r²SCAN_eV": {"double_zeta": 263.6, "triple_zeta": 261.3, "quadruple_zeta": 260.0}, "triple_over_quadruple_in_%": 0.5}, {"distance_Å": 1.6, "r²SCAN_eV": {"double_zeta": 29.36, "triple_zeta": 29.18, "quadruple_zeta": 29.01}, "triple_over_quadruple_in_%": 0.6}, {"distance_Å": 2.0, "r²SCAN_eV": {"double_zeta": 3.604, "triple_zeta": 3.589, "quadruple_zeta": 3.558}, "triple_over_quadruple_in_%": 0.9}], "against_VASP": {"about": "How close VASP's PAW files can come. These are other runs than those above: r²SCAN without spin and with Fermi smearing of 0.3 eV, for the pair and its atoms, so that both codes treat spin and occupations alike. The values are free energies. VASP had its PBE-made files, a cubic box of 11 Å and the stated cutoff. Its error is against PySCF with all electrons, and includes those of its frozen cores, its overlapping spheres, its cutoff and its box, and that of PySCF's basis. The box's reached 3.5% in tests with Cs, at 3 eV. VASP's error is given as a percentage only where the all-electron repulsion is over 3 eV. A null is a run that didn't converge or finish, as VASP's may not where its spheres overlap far.", "values": [{"distance_Å": 1.0, "all_electrons_eV": 261.6, "VASP_eV": {"Y_sv and I at 400 eV": 126.6, "Y_sv_GW and I_sv_GW at 900 eV": 277.1}, "error_in_%": {"Y_sv and I at 400 eV": -51.6, "Y_sv_GW and I_sv_GW at 900 eV": 5.9}}, {"distance_Å": 1.1, "all_electrons_eV": 179.4, "VASP_eV": {"Y_sv and I at 400 eV": 91.44, "Y_sv_GW and I_sv_GW at 900 eV": 184.7}, "error_in_%": {"Y_sv and I at 400 eV": -49.0, "Y_sv_GW and I_sv_GW at 900 eV": 2.9}}, {"distance_Å": 1.2, "all_electrons_eV": 124.7, "VASP_eV": {"Y_sv and I at 400 eV": 69.17, "Y_sv_GW and I_sv_GW at 900 eV": 125.9}, "error_in_%": {"Y_sv and I at 400 eV": -44.5, "Y_sv_GW and I_sv_GW at 900 eV": 1.0}}, {"distance_Å": 1.3, "all_electrons_eV": 87.1, "VASP_eV": {"Y_sv and I at 400 eV": 54.59, "Y_sv_GW and I_sv_GW at 900 eV": 87.28}, "error_in_%": {"Y_sv and I at 400 eV": -37.3, "Y_sv_GW and I_sv_GW at 900 eV": 0.2}}, {"distance_Å": 1.4, "all_electrons_eV": 61.22, "VASP_eV": {"Y_sv and I at 400 eV": 43.74, "Y_sv_GW and I_sv_GW at 900 eV": 61.14}, "error_in_%": {"Y_sv and I at 400 eV": -28.6, "Y_sv_GW and I_sv_GW at 900 eV": -0.1}}, {"distance_Å": 1.5, "all_electrons_eV": 43.06, "VASP_eV": {"Y_sv and I at 400 eV": 33.91, "Y_sv_GW and I_sv_GW at 900 eV": 42.93}, "error_in_%": {"Y_sv and I at 400 eV": -21.3, "Y_sv_GW and I_sv_GW at 900 eV": -0.3}}, {"distance_Å": 1.6, "all_electrons_eV": 29.64, "VASP_eV": {"Y_sv and I at 400 eV": 25.18, "Y_sv_GW and I_sv_GW at 900 eV": 29.5}, "error_in_%": {"Y_sv and I at 400 eV": -15.0, "Y_sv_GW and I_sv_GW at 900 eV": -0.5}}, {"distance_Å": 1.8, "all_electrons_eV": 12.65, "VASP_eV": {"Y_sv and I at 400 eV": 11.91, "Y_sv_GW and I_sv_GW at 900 eV": 12.52}, "error_in_%": {"Y_sv and I at 400 eV": -5.8, "Y_sv_GW and I_sv_GW at 900 eV": -1.0}}, {"distance_Å": 2.0, "all_electrons_eV": 3.913, "VASP_eV": {"Y_sv and I at 400 eV": 3.803, "Y_sv_GW and I_sv_GW at 900 eV": 3.834}, "error_in_%": {"Y_sv and I at 400 eV": -2.8, "Y_sv_GW and I_sv_GW at 900 eV": -2.0}}, {"distance_Å": 2.2, "all_electrons_eV": -0.471, "VASP_eV": {"Y_sv and I at 400 eV": -0.515, "Y_sv_GW and I_sv_GW at 900 eV": -0.511}}, {"distance_Å": 2.4, "all_electrons_eV": -2.535, "VASP_eV": {"Y_sv and I at 400 eV": -2.561, "Y_sv_GW and I_sv_GW at 900 eV": -2.553}}]}, "notes_on_the_results": {"doubts": ["At 1.3, 1.4 Å a coupled-cluster amplitude is over 0.25, so one determinant describes the pair poorly, and MP2 and CCSD(T) are less sure there."]}, "run_times": ["a free atom's levels in PySCF, in r²SCAN and then Hartree–Fock, to choose its frozen core, 2 runs (1 atoms): 4 to 10 s each on 16 vCPUs (AMD EPYC).", "all-electron runs of a free atom in PySCF: a search of its configurations in r²SCAN, and then LDA, PBE0, ωB97M-V, Hartree–Fock, MP2 and CCSD(T), 2 runs (1 atoms): 57 to 101 s each on 16 vCPUs (AMD EPYC).", "all-electron runs of the pair at each distance in PySCF: a search of its configurations in r²SCAN, and then LDA, PBE0, ωB97M-V, Hartree–Fock, MP2 and CCSD(T) (2 atoms): 7,751 s on 32 vCPUs (Intel Xeon).", "a search of the pair's configurations, in all-electron Hartree–Fock in PySCF (2 atoms): 2,814 s on 16 vCPUs (AMD EPYC).", "all-electron runs of a free atom in PySCF, from each high-spin filling of its s and d orbitals: r²SCAN, LDA, PBE0, ωB97M-V, Hartree–Fock, MP2 and CCSD(T) (1 atoms): 120 s on 16 vCPUs (AMD EPYC).", "all-electron r²SCAN single points without spin in PySCF, of the pair and its atoms (2 atoms): 199 s on 16 vCPUs (AMD EPYC)."]}